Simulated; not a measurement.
{"formula": "Li3Y2PuTe6", "space_group": "C2/m", "property": "magnetic ordering temperature, exchange couplings and magnons", "method": {"name": "r²SCAN+rVV10 fit to collinear orders' energies, with a classical Monte Carlo", "program": "The DFT code and UppASD 6.0.2", "known_error": "Our tests had too few crystals with such spins to give its error."}, "notes": ["These values belong to the calculated collinear order, which may well not be the real one, and another order would have others.", "The couplings are from the energies of collinear orders, with the relaxed crystal held. 10 runs were made, in cells of up to 24 atoms. The k-meshes have 30 to 32 points.", "The Curie–Weiss temperature is much rougher than an ordering temperature, and can have the wrong sign where couplings compete.", "With the same couplings, quantum spins S would have mean-field and Curie–Weiss temperatures (S + 1)/S times as large as these classical ones.", "The remaining notes are on the crystal's structure and ground state.", "A partly filled 5f shell has several states in r²SCAN, and a calculation can end in one that is up to 0.1 eV per atom above the lowest, with another gap and another ranking of the magnetic orders.", "With moments on an open 5f shell, the gap in r²SCAN+rVV10 was typically one to two thirds of HSE06's in our tests, both without spin–orbit coupling, which may narrow them.", "r²SCAN+rVV10 can choose the wrong magnetic order, or give one to a crystal that really has none."], "caution": "Some of these results are doubtful; see the notes after them.", "values": {"neel_temperature_K": null}, "structure": {"cell": {"a": 7.562, "b": 13.067, "c": 7.436, "beta": 109.61}, "sites": [["Li", "2a", 0, 0, 0], ["Li", "4g", 0, 0.3332, 0], ["Y", "4h", 0, 0.1667, 0.5], ["Pu", "2d", 0, 0.5, 0.5], ["Te", "4i", 0.2461, 0, 0.757], ["Te", "8j", 0.2459, 0.1692, 0.2438]], "relaxed_in": "r²SCAN+rVV10", "starting_structure": "a calculated one from the Alexandria database"}, "ground_state": {"method": "r²SCAN+rVV10", "program": "dft", "energy_above_hull_meV_per_atom": 2, "magnetic_order": "antiferromagnetic", "kind_of_order_is_decided_in_this_method": false}, "notes_on_the_results": {"notes": ["The fit is too poor for any of the figures below to be given as a value. Such a misfit comes from couplings of more than two spins, from orbitals that are filled differently in different orders, or from longer couplings than could be fitted.", "They are fitted to E = −Σ J e·e over pairs of unit vectors, so a positive J favours parallel spins. There are 4 couplings, out to 8.6 Å, which take in those of longer bonds. Of the couplings, 1 is too small to tell from none, and taken as none. The fit misses the energies by 0.40 meV per spin, where those energies span 4.0 meV per spin. The spins are Pu 5.0 μB, by the orders' net moments. Spin–orbit coupling is left out, and the functional describes the f moments of Pu badly, so what follows may be far from the truth.", "The chief couplings in meV, each with the first atom's number of such neighbours and how their spins lie: Pu–Pu −0.86 (2 at 7.44 Å, opposed), −1.01 (2 at 7.56 Å, parallel), +0.70 (2 at 8.64 Å, opposed).", "All of one atom's couplings add up to: Pu −1.70 meV. In such a sum each counts as positive where it favours this order. In the model, parallel spins lie 0.32 meV per spin above this order, with the structure held.", "Cooled in UppASD, the model ends in a spiral or canted state, 3.4 meV per spin below this order. In that state the Pu–Pu pairs at 7.56 Å that are parallel in this order have a mean cosine of −1.00, and the Pu–Pu pairs at 8.64 Å that are opposed in this order have a mean cosine of +1.00.", "In a classical Monte Carlo (UppASD) the cooled state orders at 9.4 K, against 20 K in mean field. That state isn't the collinear order that was calculated. In one direction its order has next to no stiffness, since its layers or chains are hardly coupled or since couplings cancel, and a lone layer or chain of such spins never quite orders. So the Monte Carlo's figure is only an estimate: the temperature at which the order spreads across the finite sample that was simulated, or across one of its layers. Whether and where the real crystal orders would depend on its anisotropy and on quantum fluctuations, which are left out. The Curie–Weiss temperature is −9.1 K for these classical spins.", "The remaining notes are on the crystal's structure and ground state.", "The ground state's moments on plutonium are the spins alone, without the orbital moments that spin–orbit coupling brings. The real moments on plutonium, and their order, may be quite different, or they may vanish.", "The magnetic order is undecided, since the lowest states are too close to rank with confidence.", "The gap depends on the order: in r²SCAN+rVV10 and on the same k-points, another state, with a net moment of 5.0 μB per formula unit, has a gap that is 0.18 eV narrower."]}, "run_times": {"this_property": ["r²SCAN+rVV10 single point, 10 runs (24 atoms, spin-polarised): from 59 s to 12 min (both of those: 32 k-points) on 16 vCPUs, summing to 32 min.", "UppASD, classical Heisenberg Monte Carlo temperature scan with the model's ground state (2 spins and 6 couplings per cell, supercells of some thousands of spins): 55 s on 16 vCPUs (Intel Xeon).", "Together these used 8.8 vCPU-hours."]}}